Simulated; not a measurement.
{"formula": "Y8SiSe4S3", "space_group": "R-3m", "property": "band gap", "method": {"name": "HSE06, without phonons or spin–orbit coupling", "program": "dft", "known_error": "In our tests HSE06 closed several narrow gaps, of up to 0.3 eV, and an optical one of 0.75 eV. A zero can also be false where the real crystal has a lower symmetry."}, "notes": ["The calculation keeps the crystal's symmetry, so it could miss a gap that needs orbitals or charges to order, or atoms to pair."], "values": {"band_gap_eV": 0.0}, "structure": {"cell": {"a": 8.004, "c": 19.969}, "sites": [["Y", "6c", 0, 0, 0.2576], ["Y", "18h", 0.1656, 0.8344, 0.0766], ["Si", "3a", 0, 0, 0], ["Se", "3b", 0, 0, 0.5], ["Se", "9d", 0.5, 0, 0.5], ["S", "9e", 0.5, 0, 0]], "relaxed_in": "r²SCAN", "starting_structure": "a calculated one from the Alexandria database"}, "ground_state": {"method": "r²SCAN", "program": "dft", "energy_above_hull_meV_per_atom": 3, "band_gap_eV": 0.0, "magnetic_order": "none"}, "run_times": {"this_property": ["HSE06 single point with band energies (16 atoms, 50 k-points, bands at 9 k-points): 54 s on 16 vCPUs (AMD EPYC)."]}}